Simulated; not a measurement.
{"formula": "CaNiP2O7", "space_group": "P-1", "property": "surface energy and band edges", "of": {"face": "(1 0 0)", "termination": "O, with O at 0.60 Å beneath it as cut"}, "method": {"name": "r²SCAN+U (U = 2.4 eV on Ni) on a slab, with HSE06 for the band edges that are marked so", "program": "dft", "known_error": "Magnets with a gap are untested, and on ten faces of other crystals ionisation energies were on average 0.8 eV too low in r²SCAN and 0.4 eV off in HSE06, and up to 1.7 and 1.1 too low. No slab in those tests had a U."}, "notes": ["The slab was started in the crystal's magnetic order, and no other was tried at the face.", "The band edges are the crystal's own, and leave out the face's states in the gap.", "The moments are sizes, for each element's outermost atoms, however deep those lie. Each is within a sphere whose radius is about 0.4 of its atom's shortest bond, so a change in that bond at the face changes the value by that alone.", "The cut isn't flat, but goes round some atoms.", "The cut breaks 10.2 Ca–O (2.33 to 2.62 Å) and 5.1 Ni–O (2.10 Å) bonds per nm², besides 2.6 Ca–O (3.25 Å) contacts, for the two new faces together.", "With a U, the d or f electrons at a face may have several states, and no other was sought.", "The slab is bare and stoichiometric. A learned potential (PET-OMat) chose its cut and starting positions, from which r²SCAN+U relaxed it, with its middle held. A reconstruction may have been missed.", "The remaining notes are on the crystal's structure and ground state.", "In our tests on oxides of divalent Mn or Ni, the gap in r²SCAN with a U was mostly too narrow, by up to 1.8 eV.", "r²SCAN+U can choose the wrong magnetic order, or give one to a crystal that really has none."], "caution": "Some of these results are doubtful; see the notes after them.", "values": {"surface_energy_J_per_m2": 0.58, "ionisation_energy_eV": 8.37, "electron_affinity_eV": 4.0, "ionisation_energy_hse06_eV": 9.18, "electron_affinity_hse06_eV": 3.49, "gap_at_face_eV": 3.35, "filled_surface_states_above_valence_top_eV": 0.71, "empty_surface_states_below_conduction_bottom_eV": 0.3, "tensile_surface_stress_averaged_over_directions_N_per_m": 1.1, "outer_atoms_move_out_from_slab_middle_A": {"O": -0.36}, "moment_within_spheres_of_topmost_atoms_μB": {"Ni": 1.71}, "their_moment_within_spheres_in_the_crystal_μB": {"Ni": 1.75}}, "structure": {"cell": {"a": 6.4, "b": 6.512, "c": 6.576, "alpha": 66.28, "beta": 87.6, "gamma": 82.68}, "sites": [["Ca", "2i", 0.1358, 0.2341, 0.3149], ["Ni", "2i", 0.3532, 0.4003, 0.7215], ["P", "2i", 0.1412, 0.7316, 0.2483], ["P", "2i", 0.3738, 0.8605, 0.8286], ["O", "2i", 0.0303, 0.3923, 0.7901], ["O", "2i", 0.0644, 0.8833, 0.3636], ["O", "2i", 0.2228, 0.8953, 0.0176], ["O", "2i", 0.2715, 0.7056, 0.7535], ["O", "2i", 0.3277, 0.5511, 0.3658], ["O", "2i", 0.3776, 0.1012, 0.656], ["O", "2i", 0.4113, 0.246, 0.0609]], "relaxed_in": "r²SCAN+U (U = 2.4 eV on Ni)", "starting_structure": "a measured one from the Crystallography Open Database", "slab": {"atoms": 132, "thickness_A": 19.0, "surface_cell": {"a": 6.58, "b": 12.0, "gamma": 83.6}}}, "ground_state": {"method": "r²SCAN+U", "program": "dft", "energy_above_hull_meV_per_atom": 5, "magnetic_order": "antiferromagnetic"}, "notes_on_the_results": {"notes": ["The surface stress isn't converged with thickness: a thinner slab gives 1.3 N/m."]}, "run_times": {"this_property": ["The learned potential PET-OMat, first guess at the structure, which DFT may not use (44 atoms): 13 s on 4 vCPUs (Intel Xeon).", "The learned potential PET-OMat, screening and relaxations of candidate slabs, 4 runs: from 2.7 min (at most 96 atoms, 1 face) to 17 min (at most 200 atoms, 10 faces) on 16 vCPUs, summing to 29 min.", "r²SCAN+U relaxation in a fixed cell, 6 runs (spin-polarised, cell with vacuum): from 1.8 min (88 atoms, 4 k-points, 7 steps) to 11 min (220 atoms, 4 k-points, 7 steps) on 16 vCPUs (AMD EPYC), summing to 25 min.", "r²SCAN+U single point, 9 runs (spin-polarised, cell with vacuum): from 42 s (88 atoms, 4 k-points) to 5.2 min (220 atoms, 6 k-points) on 16 vCPUs (AMD EPYC), summing to 19 min.", "r²SCAN+U single point, 2 runs (44 atoms, spin-polarised): 71 s (36 k-points) and 89 s (32 k-points) on 4 vCPUs (Intel Xeon).", "r²SCAN+U single point (44 atoms, 36 k-points, spin-polarised): 4 s on one H100 GPU.", "r²SCAN+U single point with band energies, 5 runs (spin-polarised): from 10 s (44 atoms, 12 k-points, bands at 1 k-point) to 11 min (220 atoms, 6 k-points, bands at 14 k-points, cell with vacuum) on 16 vCPUs (AMD EPYC), summing to 22 min.", "HSE06 single point with band energies (44 atoms, 12 k-points, bands at 3 k-points, spin-polarised): 1.9 min on 16 vCPUs (AMD EPYC).", "HSE06 single point, 3 runs (spin-polarised, cell with vacuum): from 1.8 h (88 atoms, 4 k-points) to 3.5 h (132 atoms, 2 k-points) on 32 vCPUs, summing to 7.2 h.", "Together these used 256 vCPU-hours and 4 s of an H100.", "These runs were for 3 cuts of its faces together."]}}